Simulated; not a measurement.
{"formula": "CrCoRuGa", "space_group": "F-43m", "property": "altermagnetism and spin splitting", "method": {"name": "r²SCAN", "program": "dft", "known_error": "Its classing of a given order agreed with a second analysis for all 137 antiferromagnets in our tests, so it is as sure as the calculated order and structure."}, "notes": ["The remaining notes are on the crystal's structure and ground state.", "r²SCAN puts the magnetic metals Cr, Fe and Co too low in energy beside many of their compounds, so one that has been made can seem unstable, most of all where that element is among its competing phases.", "r²SCAN can give a metal moments that are too large, or that the real one lacks, and can choose the wrong order."], "caution": "The crystal's structure or ground state is in some doubt; see the notes after the results.", "structure": {"cell": {"a": 5.857}, "sites": [["Cr", "4a", 0, 0, 0], ["Co", "4c", 0.25, 0.25, 0.25], ["Ru", "4d", 0.75, 0.75, 0.75], ["Ga", "4b", 0.5, 0.5, 0.5]], "relaxed_in": "r²SCAN", "starting_structure": "a calculated one from the Open Quantum Materials Database"}, "values": {"is_altermagnet": false, "largest_spin_moment_within_a_sphere_μB": 2.15}, "ground_state": {"method": "r²SCAN", "program": "dft", "energy_above_hull_meV_per_atom": 36, "magnetic_order": "antiferromagnetic"}, "notes_on_the_results": {"notes": ["In the calculated order, spins are opposed in 1/4 of the Co–Cr pairs at 2.54 Å. The real crystal's pattern can be another.", "It isn't an altermagnet, since a translation takes one spin's atoms to the other's, which makes the two spins' bands the same at every k-point. None of the orders that were searched is one.", "The remaining notes are on the crystal's structure and ground state.", "In its magnetic order, a distortion shifts atoms by up to 0.02 Å, which is averaged out in the structure that is given."]}}